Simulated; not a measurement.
{"reaction": "In(vinyl)Cl2 → InCl2 + vinyl", "what": "Loss of vinyl from dichloro(vinyl)indium as a radical, in the gas", "ligands": {"vinyl": "vinyl"}, "about": "Each species is calculated as one uncharged molecule in vacuum, in its lowest form found, whatever its form in a real solid, liquid or vapour. Molecules are chosen to fill series, and some have never been made.", "series": ["Loss of vinyl from M(vinyl)Cl2 as a radical, in the gas", "Loss of X from InCl2X as a radical, in the gas", "Loss of vinyl from In(vinyl)Z2 as a radical, in the gas"], "method": {"program": "The DFT code, in Gaussian basis sets, with all electrons and scalar relativity (X2C).", "structures": "Shapes, conformers and spins were searched with the learned potential OrbMol-v2. The lowest few of each spin were then relaxed in PBE0-D3(BJ), which also gave the harmonic vibrations. That used x2c-TZVPPall on C and H, and the energies' basis on other atoms.", "energies": "Single points on those structures, each with a search for lower electronic states, in x2c-TZVPPall (quadruple zeta from K on) with added diffuse functions, and with no counterpoise correction. Open shells are unrestricted, and so is a singlet where that lowers it. Each species has the spin that is lowest in ωB97M-V, which is the main method. ωB97M(2) is a double hybrid.", "CCSD(T)": "On restricted Hartree–Fock orbitals, in x2c-TZVPPall, plus MP2's change on going to x2c-QZVPPall with added diffuse functions. Hf to Hg instead have cc-pwCVTZ-PP and cc-pwCVQZ-PP, with core potentials. The valence is correlated, with any shells just under it, and the rest is frozen. It isn't extrapolated to a complete basis.", "thermal_terms": "An ideal gas at 1 bar, of rigid rotors with PBE0-D3(BJ)'s unscaled harmonic vibrations. The entropy of modes under about 100 cm⁻¹ is damped by Grimme's formula. Only one conformer counts, so entropies and free energies of floppy molecules are rough. All the methods share these terms, and the spin–orbit shift.", "charges_and_bond_orders": "Intrinsic charges and spin populations come from the DFT code's own form of intrinsic atomic orbitals, and bond orders are Wiberg–Mayer indices in similar orbitals.", "spin_orbit_coupling": "Its shift is that of self-consistent two-component PBE0, in a triple-zeta basis with spin–orbit core potentials on heavy atoms. A light degenerate radical has its first-order lowering instead, and a free F, Cl or Br atom has its hydride's shift plus that lowering (an atom's from the DFT code's built-in PBE atom)."}, "check_against_measurements": "This reaction counts as unchecked, as the check had too few cases like it. On 36 measured main-group bond enthalpies (nearly all to H, halogens or alkyls, and none of them to Ga or In), ωB97M-V is off by a mean of 10 kJ/mol (3.1%), and passes the marks that were set beforehand.", "check_of_the_search": "Of 139 random reactions that were searched again, with 2.5 times the effort and other random starts, 0 of 263 species and 2 of 32 saddles came out over 4 kJ/mol lower. The largest fall in a barrier was 41 kJ/mol (13%). The reaction enthalpies moved by a mean of 0.1 kJ/mol (0.04%). That leaves out 1 whose repeat hadn't ended.", "products_less_reactants": {"enthalpy_at_298_K_kJ_per_mol": {"ωB97M-V": 294.1, "PBE0-D3(BJ)": 278.8, "r²SCAN-D4": 262.9, "ωB97M(2)": 297.6, "CCSD(T)": 292.9}, "agreement": "The 5 values agree on its sign. They span 35 kJ/mol, or 12% of ωB97M-V's.", "its_parts_kJ_per_mol": {"ωB97M-V electronic energy": 306.3, "spin–orbit shift": 0.2, "PBE0-D3(BJ) zero-point energy": -14.4, "heating to 298 K": 2.0}, "PBE0-D3(BJ)_entropy_at_298_K_J_per_mol_K": 170, "ωB97M-V_Gibbs_energy_at_1_bar_kJ_per_mol": {"298 K": 243, "500 K": 207, "700 K": 172}, "D3(BJ)_dispersion's_part_of_PBE0's_value_kJ_per_mol": 7.4}, "the_broken_bond_in_PBE0-D3(BJ)": {"ligand": "vinyl", "distances_Å": {"In–C": 2.108}, "bond_order": 0.86, "relaxed_force_constant_N_per_m": 222, "ligand's_intrinsic_charge_e": -0.22, "ligand's_Bader_charge_e": -0.29, "electronic_energy_to_part_the_unrelaxed_fragments_kJ_per_mol": 307, "their_relaxation_afterwards_kJ_per_mol": {"the rest": -2, "the ligand": -15}}, "ceilings_on_the_rate": {"method": "A rough ceiling, as no path was searched: the equilibrium constant, times the rate at which the two products would rejoin if every collision of hard spheres 5 Å across did so, and at most kT/h. A barrier to rejoining, a change of spin or the need to line up makes the real rate lower, perhaps by powers of ten. It's the forward rate alone, in the high-pressure limit, so a small molecule at a reactor's pressure can be far slower, and a surface far faster. The rates aren't checked against measurements, and an error of 10 kJ/mol changes one 8-fold at 300 °C. The methods share their entropies, whose error can be tenfold too, and isn't in the spread.", "200 °C": {"log10_of_the_rate_per_s": {"ωB97M-V": -13.5, "PBE0-D3(BJ)": -11.8, "r²SCAN-D4": -10.1, "ωB97M(2)": -13.9, "CCSD(T)": -13.4}, "spread_across_methods_in_powers_of_ten": 3.8, "in_ωB97M-V": {"set_by": "the products' parting", "ΔH_kJ_per_mol": 293, "log10_of_the_prefactor_of_exp(−ΔH/RT)_per_s": 18.8}}, "300 °C": {"log10_of_the_rate_per_s": {"ωB97M-V": -7.8, "PBE0-D3(BJ)": -6.4, "r²SCAN-D4": -5.0, "ωB97M(2)": -8.2, "CCSD(T)": -7.7}, "spread_across_methods_in_powers_of_ten": 3.2, "in_ωB97M-V": {"set_by": "the products' parting", "ΔH_kJ_per_mol": 292, "log10_of_the_prefactor_of_exp(−ΔH/RT)_per_s": 18.8}}, "400 °C": {"log10_of_the_rate_per_s": {"ωB97M-V": -3.9, "PBE0-D3(BJ)": -2.7, "r²SCAN-D4": -1.4, "ωB97M(2)": -4.1, "CCSD(T)": -3.8}, "spread_across_methods_in_powers_of_ten": 2.7, "in_ωB97M-V": {"set_by": "the products' parting", "ΔH_kJ_per_mol": 291, "log10_of_the_prefactor_of_exp(−ΔH/RT)_per_s": 18.7}}}, "species": [{"species": "In(vinyl)Cl2", "name": "dichloro(vinyl)indium", "formula": "C2H3Cl2In", "spin": "singlet", "starts_relaxed": {"by the learned potential": 32, "by DFT, until clearly higher": 3}, "in_PBE0-D3(BJ)": {"bonds_to_the_centre": [{"ligand": "vinyl", "count": 1, "distances_Å": {"In–C": 2.108}, "bond_order": 0.86, "relaxed_force_constant_N_per_m": 222, "ligand's_intrinsic_charge_e": -0.22}, {"ligand": "Cl", "count": 2, "distances_Å": {"In–Cl": 2.317}, "bond_order": 0.91, "relaxed_force_constant_N_per_m": 210, "ligand's_intrinsic_charge_e": -0.38}], "angles_degrees": {"C–In–Cl": [119, 127], "Cl–In–Cl": [113]}, "centre's_charge_e": {"intrinsic": 0.99, "Bader": 1.48}, "dipole_moment_D": 3.72, "highest_filled_level_eV": -8.55, "orbital_gap_eV": 6.57, "zero_point_energy_kJ_per_mol": 115.1, "entropy_at_298_K_J_per_mol_K": 375, "strongest_harmonic_infrared_bands_[cm⁻¹,km/mol]": [[355, 31], [369, 79], [461, 31], [1039, 26], [1260, 29]], "atoms_Å": "In 0.000 0.000 0.000; C 1.801 -1.259 -2.048; C 0.802 -0.394 -1.909; H 2.238 -1.788 -1.208; H 2.229 -1.476 -3.024; H 0.392 0.116 -2.775; Cl -1.731 1.447 0.527; Cl 0.879 -1.089 1.857"}}, {"species": "InCl2", "name": "indium dichloride", "formula": "Cl2In", "spin": "doublet", "⟨S²⟩_in_ωB97M-V": 0.755, "starts_relaxed": {"by the learned potential": 8, "by DFT, until clearly higher": 3}, "in_PBE0-D3(BJ)": {"bonds_to_the_centre": [{"ligand": "Cl", "count": 2, "distances_Å": {"In–Cl": 2.352}, "bond_order": 0.95, "relaxed_force_constant_N_per_m": 178, "ligand's_intrinsic_charge_e": -0.36}], "angles_degrees": {"Cl–In–Cl": [119]}, "centre's_charge_e": {"intrinsic": 0.72, "Bader": 1.12}, "centre's_intrinsic_spin_population": 0.67, "dipole_moment_D": 2.57, "highest_filled_level_eV": -7.11, "orbital_gap_eV": 2.65, "zero_point_energy_kJ_per_mol": 4.5, "entropy_at_298_K_J_per_mol_K": 312, "strongest_harmonic_infrared_bands_[cm⁻¹,km/mol]": [[320, 19], [349, 82]], "atoms_Å": "In 0.000 0.000 0.000; Cl -2.211 -0.617 0.513; Cl 1.285 -1.389 -1.397"}}, {"species": "vinyl", "name": "vinyl radical", "formula": "C2H3", "smiles": "[CH]=C", "spin": "doublet", "⟨S²⟩_in_ωB97M-V": 0.762}], "run_times": ["search over shapes, conformers and spins, with the learned potential OrbMol-v2, 3 runs (3 to 8 atoms): 12 to 39 s each on 4 vCPUs (AMD EPYC).", "PBE0-D3(BJ) relaxations and vibrations, in the DFT code, 3 runs (3 to 8 atoms): 19 to 289 s each on 4 vCPUs (AMD EPYC).", "single points in four functionals, with PBE0's charges and bond orders, in the DFT code, 3 runs (3 to 8 atoms): 16 to 71 s each on 4 vCPUs (AMD EPYC).", "PBE0 single points without and with spin–orbit coupling, in the DFT code, 3 runs (3 to 8 atoms): 5 to 23 s each on 4 vCPUs (AMD EPYC).", "CCSD(T) in a triple-zeta basis, and MP2 in a quadruple-zeta one, in the DFT code (8 atoms): 27 s on 16 vCPUs (AMD EPYC).", "CCSD(T) in a triple-zeta basis, and MP2 in a quadruple-zeta one, in the DFT code (3 atoms): 14 s on 8 vCPUs (AMD EPYC).", "CCSD(T) in a triple-zeta basis, and MP2 in a quadruple-zeta one, in the DFT code (5 atoms): 8 s on 4 vCPUs (AMD EPYC).", "PBE0-D3(BJ) single points of the two unrelaxed fragments, in the DFT code (3 atoms): 5 s on 4 vCPUs (AMD EPYC)."]}